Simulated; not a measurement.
{"formula": "CeCu2Si2", "space_group": "I4/mmm", "property": "electric field gradients and quadrupole couplings", "method": {"name": "r²SCAN", "program": "dft", "known_error": "In our tests on 74 crystals, none a known magnet or with a U, 83 quadrupole couplings lay typically 10% from the measured ones, but small ones can be far off, and in four salts with nearly degenerate d orbitals Fe's Mössbauer splittings were mostly 1.6 to 3 times too large."}, "notes": ["The gradients are for atoms at rest. Vzz is the tensor's principal value of largest size. A coupling is the size of eQVzz/h, for the isotope's tabulated quadrupole moment Q (Stone, IAEA, INDC(NDS)-0833, 2021).", "Spin–orbit coupling is left out, which can move the gradients at and beside Ce. In our tests it moved some heavy elements' by next to nothing, and Bi's in Bi₂Se₃ by over half.", "The gradients are those of the magnetic state, whose order, uneven filling of the orbitals or slight distortion can give a site a gradient or an asymmetry that the structure's symmetry forbids. Where it makes a site's atoms differ, the largest is given. An NQR line leaves out the hyperfine field of that order, which would split it.", "The remaining notes are on the crystal's structure and ground state.", "r²SCAN leaves the 4f electron of trivalent Ce at the Fermi level, which can make an insulator a metal. A partly filled 4f shell has several states in r²SCAN, and a calculation can end in one that is up to 0.1 eV per atom above the lowest.", "r²SCAN can give a metal moments that are too large, or that the real one lacks, and can choose the wrong order."], "caution": "Some of these results are doubtful; see the notes after them.", "values": {"sites": {"Ce": {"Vzz_1e21_V_per_m2": null}, "Cu": {"Vzz_1e21_V_per_m2": -1.71, "asymmetry": 0.01, "Vzz_axis": "along c", "isotope": "63Cu", "quadrupole_coupling_size_MHz": 9.11, "highest_NQR_line_MHz": 4.56}, "Si": {"Vzz_1e21_V_per_m2": 2.15, "asymmetry": 0.0}}}, "structure": {"cell": {"a": 4.065, "c": 9.925}, "sites": [["Ce", "2a", 0, 0, 0], ["Cu", "4d", 0, 0.5, 0.25], ["Si", "4e", 0, 0, 0.3789]], "relaxed_in": "r²SCAN", "starting_structure": "a measured one from the Crystallography Open Database"}, "ground_state": {"method": "r²SCAN", "program": "dft", "energy_above_hull_meV_per_atom": 0, "magnetic_order": "antiferromagnetic"}, "notes_on_the_results": {"notes": ["In 10²¹ V/m², Vzz comes out as +3.09 (asymmetry 0.01) at Ce. That isn't given as a value, since the f shell may be partly filled, and this calculation can't be relied on for which of its orbitals are filled.", "By Löwdin's projections, Cu's d orbitals hold 9.68 electrons, and dxy + dx²−y² − (dxz + dyz)/2 − dz² is +0.02, with z along the axis of Vzz. These counts move charge from anions to cations, so they compare only between sites with like neighbours, and to about 0.03 electron. A positive imbalance makes Vzz more positive, but uneven p orbitals, which aren't counted, often outweigh it.", "At Si, a coarser mesh of k-points may change the gradient by up to a quarter, or by 0.04 × 10²¹ V/m² where it is small."]}, "run_times": {"this_property": ["r²SCAN single point with electric field gradients, 2 runs (10 atoms, spin-polarised): 3.0 min (1,152 k-points) and 8.9 min (2,800 k-points) on 16 vCPUs (AMD EPYC).", "r²SCAN single point (10 atoms, 576 k-points, spin-polarised): 95 s on 16 vCPUs (AMD EPYC).", "Together these used 3.6 vCPU-hours."]}}